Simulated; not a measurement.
{"formula": "BiCrO3", "space_group": "R3c", "property": "band gap and magnetic moments under pressure", "method": {"name": "r²SCAN+U (U = 1 eV on Cr), from cells of slightly less and more volume with the shape and atoms relaxed, at 0 K", "program": "dft", "known_error": "In our tests of r²SCAN on nine mostly stiff crystals without moments, the gap's dE/d ln V was on average 1.0 eV from the measured one and its dE/dP 7 meV per GPa, though a soft crystal's error per GPa can be many times that, and those tests say nothing of a magnet's slopes."}, "notes": ["The slopes leave out spin–orbit coupling, which can change them.", "The remaining notes are on the crystal's structure and ground state.", "In our tests on oxides, the gap in r²SCAN with a U missed measured ones by 0.5 eV on average, and was about as often too wide as too narrow.", "With spin–orbit coupling a gap in r²SCAN+U is usually too narrow, so it needn't be nearer the real one than the gap without.", "r²SCAN+U can choose the wrong magnetic order, or give one to a crystal that really has none."], "values": {"gap_slope_with_pressure_meV_per_GPa": -12.4, "gap_slope_with_log_volume_eV": 1.66, "least_direct_gap_slope_with_log_volume_eV": 1.14, "log_moment_slope_with_log_volume": 0.19, "hydrostatic_bulk_modulus_GPa": 133}, "structure": {"cell": {"a": 5.522, "c": 13.591}, "sites": [["Bi", "6a", 0, 0, 0], ["Cr", "6a", 0, 0, 0.222], ["O", "18b", 0.1093, 0.3501, 0.295]], "relaxed_in": "r²SCAN+U (U = 1 eV on Cr)", "starting_structure": "a calculated one from the Alexandria database"}, "ground_state": {"method": "r²SCAN+U", "program": "dft", "energy_above_hull_meV_per_atom": 18, "band_gap_eV": 2.62, "band_gap_with_spin_orbit_eV": 2.25, "magnetic_order": "antiferromagnetic"}, "notes_on_the_results": {"notes": ["With 2% less and more volume (steps of 0.02 in ln V), and the shape and atoms relaxed, in the same magnetic order, the pressure changes by +2.81 and −2.52 GPa, which is a bulk modulus of 133 GPa. Each 1% of volume changes a by 0.23% and c by 0.54%.", "The r²SCAN+U gap changes by −33 meV when squeezed and by +33 meV when stretched, so dE/d ln V is 1.66 eV and dE/dP is −12.4 meV per GPa.", "The least direct gap changes by −26 meV when squeezed and by +19 meV when stretched, so its dE/d ln V is 1.14 eV and its dE/dP is −8.5 meV per GPa.", "The integral of the spin density's size, which is 0.60 μB per atom, changes by −0.39% when squeezed and by +0.38% when stretched, so d ln m/d ln V is 0.19."]}, "run_times": {"this_property": ["r²SCAN+U relaxation in a fixed cell, 5 runs (10 atoms, 7×7×7 k-mesh, spin-polarised): from 14 s (4 steps) to 32 s (5 steps) on 16 vCPUs (AMD EPYC), summing to 94 s.", "r²SCAN+U single point with band energies, 3 runs (10 atoms, 7×7×7 k-mesh, bands at 52 k-points, spin-polarised): 14 to 15 s each on 16 vCPUs (AMD EPYC), summing to 44 s.", "Together these used 37 vCPU-minutes."]}}